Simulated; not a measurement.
{"formula": "In2CrF4", "space_group": "I4/mmm", "property": "magnetocrystalline anisotropy and orbital moments", "method": {"name": "r²SCAN with spin–orbit coupling, by second variation with a local stand-in for r²SCAN's exchange–correlation kernel in the spins' response", "program": "dft", "known_error": "On 20 ferromagnetic metals in our tests, given their measured structures and orders, it had the measured easy direction for 15 and the anisotropy constant within a factor of two for 10, but another order can reverse its sign."}, "notes": ["These values belong to the calculated collinear order, which may well not be the real one, and another order would have others.", "The finest k-mesh has 3,888 points, with 77 empty bands and a smearing of 0.1 eV.", "An element's sites are numbered as they come in the structure.", "The remaining notes are on the crystal's structure and ground state.", "r²SCAN+U can choose the wrong magnetic order, or give one to a crystal that really has none."], "caution": "The crystal's structure or ground state is in some doubt; see the notes after the results.", "structure": {"cell": {"a": 4.195, "c": 13.849}, "sites": [["In", "4e", 0, 0, 0.3512], ["Cr", "2a", 0, 0, 0], ["F", "4c", 0, 0.5, 0], ["F", "4e", 0, 0, 0.1411]], "relaxed_in": "r²SCAN+U (U = 1 eV on Cr)", "starting_structure": "a calculated one from the Alexandria database"}, "values": {"anisotropy_constant_MJ_per_m3": null}, "ground_state": {"method": "r²SCAN+U", "program": "dft", "energy_above_hull_meV_per_atom": 179, "magnetic_order": "ferromagnetic", "kind_of_order_is_decided_in_this_method": false}, "notes_on_the_results": {"notes": ["None of the figures below is given as a value, since it is an oxide or a halide that comes out as a metal, which is often false and then spoils the anisotropy.", "Spin–orbit coupling is added to the collinear state by second variation. In r²SCAN the spin moments within atomic spheres are Cr 2.98, F1 0.03 μB. This calculation leaves out the U, so its moments and gap differ from the ground state's. The net spin moment gives μ₀M = 0.37 T.", "The spins come out lying in the plane at right angles to c. Along c they cost 0.223 meV per magnetic atom more, so K = −0.294 MJ/m³, to within about 0.003 from the k-points and their smearing.", "Orbital moments within atomic spheres, in second variation, with the spins along c and then along a, and positive where parallel to the atom's spin: Cr −0.019 and −0.028 μB.", "The remaining notes are on the crystal's structure and ground state.", "The magnetic order is undecided, since the lowest states are too close to rank with confidence.", "The crystal comes out as a metal with its U, which suits insulators: a U favours moments, and an order of charges or orbitals that would open a gap can be missed."]}, "run_times": {"this_property": ["r²SCAN single point with force-theorem magnetic anisotropy (7 atoms, 486 k-points, spin-polarised): 47 s on 4 vCPUs (AMD EPYC).", "r²SCAN single point with force-theorem magnetic anisotropy (7 atoms, 486 k-points, 3,888-point k-mesh for the non-self-consistent bands, spin-polarised): 41 s on 16 vCPUs (AMD EPYC).", "pymatgen, Ewald sums of magnetic dipoles: 1 s on 4 vCPUs (AMD EPYC).", "Together these used 14 vCPU-minutes."]}}